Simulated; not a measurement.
{"formula": "C6H8BaO10S2", "space_group": "P-1", "property": "refractive index and optical absorption", "method": {"name": "r²SCAN+rVV10 by independent particles, moved to HSE06's gap, without excitons, local fields, phonons or spin–orbit coupling", "program": "dft", "known_error": "In our tests on 54 crystals with direct gaps over 1.2 eV, it missed the refractive index measured below the gap by 3% on average, while Abbe numbers were about a quarter too high, and absorption near the edge was often only half the measured."}, "notes": ["Local fields, which are strong in a molecule or a molecular ion, would lower the index most along its bonds, and can halve the birefringence, though they hardly changed a carbonate's.", "Coordinates of k are in the reciprocal axes of the conventional cell.", "The remaining notes are on the crystal's structure and ground state.", "The gap in r²SCAN+rVV10 is typically 20 to 30% too narrow, by our tests."], "caution": "The crystal's structure or ground state is in some doubt; see the notes after the results.", "values": {"refractive_index_at_long_wavelengths": 1.72, "electronic_permittivity": 2.97, "refractive_index_at_589_nm": 1.76, "refractive_index_at_589_nm_by_polarisation": {"at 26° from a": 1.59, "at 43° from b": 1.81, "at 31° from c": 1.86}, "birefringence_at_long_wavelengths": 0.227, "birefringence_at_589_nm": 0.262, "abbe_number": 27, "onset_of_direct_absorption_at_1_per_μm_eV": 4.39, "onset_above_band_gap_eV": 0.06, "onset_of_direct_absorption_at_10_per_μm_eV": 4.57, "direct_absorption_at_589_nm_per_μm": 0, "efficiency_of_an_ideal_solar_cell_0.5_μm_thick_by_direct_absorption_percent": 0.0}, "structure": {"cell": {"a": 7.097, "b": 8.781, "c": 9.233, "alpha": 84.04, "beta": 87.76, "gamma": 85.09}, "sites": [["Ba", "2i", 0.2132, 0.2927, 0.0671], ["H", "2i", 0.1195, 0.0481, 0.4461], ["H", "2i", 0.0401, 0.9116, 0.1477], ["H", "2i", 0.1693, 0.0404, 0.8344], ["H", "2i", 0.1565, 0.2735, 0.4271], ["H", "2i", 0.1738, 0.4091, 0.6322], ["H", "2i", 0.2206, 0.0898, 0.5817], ["H", "2i", 0.348, 0.6686, 0.1085], ["H", "2i", 0.3967, 0.8512, 0.5532], ["C", "2i", 0.2251, 0.5005, 0.5567], ["C", "2i", 0.2339, 0.4859, 0.4082], ["C", "2i", 0.2786, 0.634, 0.607], ["C", "2i", 0.2891, 0.608, 0.3091], ["C", "2i", 0.3477, 0.7506, 0.5124], ["C", "2i", 0.3515, 0.7371, 0.3635], ["O", "2i", 0.0836, 0.1225, 0.8675], ["O", "2i", 0.1151, 0.1219, 0.5177], ["O", "2i", 0.124, 0.8061, 0.7986], ["O", "2i", 0.1471, 0.5317, 0.8617], ["O", "2i", 0.1878, 0.3602, 0.3509], ["O", "2i", 0.2588, 0.9978, 0.2143], ["O", "2i", 0.2774, 0.5905, 0.1661], ["O", "2i", 0.4309, 0.6701, 0.8534], ["O", "2i", 0.4284, 0.0392, 0.6851], ["O", "2i", 0.5026, 0.1788, 0.8887], ["S", "2i", 0.2456, 0.6632, 0.7929], ["S", "2i", 0.4272, 0.8907, 0.2432]], "relaxed_in": "r²SCAN+rVV10", "starting_structure": "a measured one from the Crystallography Open Database"}, "ground_state": {"method": "r²SCAN+rVV10", "program": "dft", "energy_above_hull_meV_per_atom": 148, "magnetic_order": "none"}, "notes_on_the_results": {"notes": ["Every transition is moved up by 0.80 eV, which makes the least direct gap 4.38 eV, as in HSE06. The band gap in HSE06 is 4.33 eV, and without phonons nothing is absorbed between the two.", "The transition across r²SCAN+rVV10's least direct gap, at the zone-boundary point k = (0.5, 0, 0.5), is forbidden or nearly so: its Kane energy 2|p|²/m is under 0.01 eV. The first transition at that point whose mean Kane energy is 1 eV or more lies 0.36 eV higher.", "Some polarisation reaches 1 per μm at 4.38 eV, and at 5.62 eV all of them do, a spread of 1.24 eV. The first polarisation lies at 33° from c and the last at 34° from a, 64° apart. In between, the strongest absorption falls back to 0.51 per μm, at 5.52 eV.", "Up to 11 eV, the mean ε₂, smoothed by 0.1 eV, has peaks of 3.0 at 4.8 eV, 3.1 at 5.6 eV and 2.6 at 6.0 eV.", "The onsets share the error of HSE06's gap. In our tests on crystals other than halides to which it gave 4 to 6 eV, HSE06 missed 14 measured band gaps by 0.4 eV on average, nearly always too narrow, and 28 edges of absorption by as much, either way.", "The remaining notes are on the crystal's structure and ground state.", "The crystal's relaxation moved far from the starting structure."]}, "run_times": {"this_property": ["HSE06 single point with band energies (54 atoms, 12 k-points, bands at 6 k-points): 39 s on 16 vCPUs (AMD EPYC).", "r²SCAN+rVV10 single point with independent-particle optics (54 atoms, 36 k-points, 259 bands, k·p interpolation between the k-points): 61 s on 16 vCPUs (AMD EPYC).", "r²SCAN+rVV10 single point with independent-particle optics (54 atoms, 36 k-points, 1 k-point for the optics, 93 empty bands): 40 s on 16 vCPUs (AMD EPYC).", "Together these used 37 vCPU-minutes."]}}